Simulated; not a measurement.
{"formula": "Sc3Ni8Al", "space_group": "R3m", "property": "optical response and colour of a metal", "method": {"name": "r²SCAN", "program": "dft", "known_error": "In our tests on 21 metals, its reflectance near 633 nm missed the measured one by 4 percentage points in the median, but by 19 to 28 in copper, TiN and AuAl₂, and in an earlier test by 38 in VN."}, "notes": ["The spectrum is that of independent particles, without local fields or spin–orbit coupling. The free electrons' damping isn't calculated, but taken as 0.1 eV. The transitions between bands are smeared by 0.1 eV, and their lifetimes, which would smooth peaks and dips, are left out.", "A reflectance is a flat surface's at normal incidence, and the colour is that of its mirror reflection in daylight. They and ε are means over polarisations. The film is free-standing and has that mean ε, and the sunlight is AM1.5G. The sphere is far smaller than the wavelength, and a value for a range is a mean over photon energy.", "The lowest plasmon is taken as the first energy at which ε₁ rises through zero with an ε₂ under 2, or under 5 if that zero is sharp. The strongest peak of energy loss can lie far higher. Over 8 eV ε₁ often grazes zero, so the plasmon can be many eV wide, and another zero could have counted. Its energy hasn't been tested against measurement."], "values": {"unscreened_plasma_energy_of_free_electrons_eV": 2.97, "least_unscreened_plasma_energy_over_polarisations_eV": 2.66, "polarisation_of_plasmon_and_onset": "across c", "lowest_plasmon_eV": 12.34, "interband_onset_eV": null, "reflectance_percent": {"450 nm": 55, "550 nm": 56, "633 nm": 63, "650 nm": 65}, "permittivity_at_633_nm": {"ε1": -8.3, "ε2": 18}, "interband_ε2": {"0.5 eV": 100, "0.75 eV": 47, "1 eV": 41, "1.25 eV": 43, "1.5 eV": 36, "2 eV": 18, "3 eV": 13, "5 eV": 8.6}, "plasmonic_quality_−ε1/ε2_at_633_nm": 0.45, "colour_CIELAB": {"L*": 80, "a*": 3, "b*": 3, "C*": 4}, "sunlight_absorbed_by_an_opaque_piece_percent": 36, "daylight_through_a_10_nm_film_percent": 25, "width_of_hyperbolic_range_eV": 0.0, "absorption_of_a_small_sphere_in_water_um2_per_um3": {"400 to 700 nm": 17, "700 to 1350 nm": 3.8}, "mean_interband_ε2_from_800_to_2500_nm": 48}, "structure": {"cell": {"a": 4.793, "c": 23.508}, "sites": [["Sc", "3a", 0, 0, 0], ["Sc", "3a", 0, 0, 0.1273], ["Sc", "3a", 0, 0, 0.5086], ["Ni", "3a", 0, 0, 0.3154], ["Ni", "3a", 0, 0, 0.8155], ["Ni", "9b", 0.1676, 0.8324, 0.3982], ["Ni", "9b", 0.1671, 0.8329, 0.9001], ["Al", "3a", 0, 0, 0.6315]], "relaxed_in": "r²SCAN", "starting_structure": "a calculated one from the Alexandria database"}, "ground_state": {"method": "r²SCAN", "program": "dft", "energy_above_hull_meV_per_atom": 18, "magnetic_order": "none"}, "notes_on_the_results": {"notes": ["The free electrons' plasma energy is 2.97 eV (3.1 across c and 2.7 along c). The plasmon is given for light polarised across c, where the crystal conducts best. With the transitions between bands, the lowest plasmon lies at 12.34 eV, where that polarisation's ε₁ rises through zero and ε₂, with the free electrons' part, is 1.6.", "For light polarised across c, the ε₂ of the transitions between bands is already over 1 at 0.3 eV, the lowest energy that is looked at, so no onset is given. A clear window, in which it stays under 1 just above the plasmon, is looked for only where the plasmon lies under 5 eV.", "At 633 nm, depending on the polarisation, it reflects 62% across c and 64% along c, a contrast of 2 points.", "The absorption of a small sphere of it in water has no strong, clear peak between 0.5 and 5 eV, but rises to 62 μm² per μm³ by 5 eV. The sphere's plasmon needs ε₁ near −3.5 and a small ε₂."]}, "run_times": {"this_property": ["r²SCAN single point with independent-particle optics (12 atoms, 500 k-points, 196 bands, k·p interpolation between the k-points): 2.8 min on 4 vCPUs (AMD EPYC)."]}}